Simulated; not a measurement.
{"formula": "ThPu4H10", "space_group": "I4/mmm", "property": "band gap", "method": {"name": "HSE06, without phonons or spin–orbit coupling", "program": "dft", "known_error": "In our tests HSE06 closed several narrow gaps, of up to 0.3 eV, and an optical one of 0.75 eV. A zero can also be false where the real crystal has a lower symmetry."}, "notes": ["The run keeps the crystal's symmetry, so it could miss a gap that needs orbitals or charges to order.", "The remaining notes are on the crystal's structure and ground state.", "A partly filled 5f shell has several states in r²SCAN, and a calculation can end in one that is up to 0.1 eV per atom above the lowest, with another gap and another ranking of the magnetic orders. In our tests, r²SCAN's volumes for metals with moments on plutonium ran from 6% too small to 10% too large.", "The ground state's moments on plutonium are the spins alone, without the orbital moments that spin–orbit coupling brings. The real moments on plutonium, and their order, may be quite different, and in many such metals they vanish.", "DFT can miss strong correlation in the 5f bands of plutonium, so the real states at the Fermi level may be quite different.", "r²SCAN can give a metal moments that are too large, or that the real one lacks, and can choose the wrong order."], "caution": "The crystal's structure or ground state is in some doubt; see the notes after the results.", "values": {"band_gap_eV": 0.0}, "structure": {"cell": {"a": 3.784, "c": 26.97}, "sites": [["Th", "2a", 0, 0, 0], ["Pu", "4e", 0, 0, 0.2007], ["Pu", "4e", 0, 0, 0.3972], ["H", "4d", 0, 0.5, 0.25], ["H", "8g", 0, 0.5, 0.0516], ["H", "8g", 0, 0.5, 0.1514]], "relaxed_in": "r²SCAN", "starting_structure": "a calculated one from the Alexandria database"}, "ground_state": {"method": "r²SCAN", "program": "dft", "energy_above_hull_meV_per_atom": 0, "band_gap_eV": 0.0, "band_gap_with_spin_orbit_eV": 0.0, "magnetic_order": "antiferromagnetic"}, "notes_on_the_results": {"notes": ["The remaining notes are on the crystal's structure and ground state.", "In its magnetic order, a distortion strains the crystal by up to 1.3% and shifts atoms by up to 0.06 Å, which is averaged out in the structure that is given.", "The ground state's bands, in r²SCAN, touch or overlap only slightly, and that functional can close a real gap.", "Spin–orbit coupling takes the ground state's density of states at the Fermi level from 0.10 to 0.07 per eV per atom."]}, "run_times": {"this_property": ["HSE06 single point with band energies (30 atoms, 49 k-points, bands at 11 k-points, spin-polarised): 36 min on 16 vCPUs (Intel Xeon).", "HSE06 single point with band energies (30 atoms, 49 k-points, bands at 11 k-points, spin-polarised): 22 min on 32 vCPUs (Intel Xeon).", "PBEsol+U single point, 3 runs (30 atoms, 10 k-points, spin-polarised): 14 to 49 s each on 4 vCPUs, summing to 93 s.", "PBEsol+U search for the lowest filling of the orbitals (30 atoms, 10 k-points, spin-polarised, light settings): 8.7 min on 4 vCPUs (Intel Xeon).", "Together these used 22 vCPU-hours."]}}